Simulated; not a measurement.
{"formula": "CoRhAs", "space_group": "P4/nmm", "property": "magnetic ground state among collinear orders", "method": {"name": "r²SCAN", "program": "dft", "known_error": "On metals of V to Ni other than oxides and halides in our tests, it told rightly whether a magnet has a net moment or is an antiferromagnet in 82 of 96, made strong magnets' net moments 14% too large on average, and gave moments to 13 of 22 that have no magnetic order. Its competing phases and elements may have used any of our builds. Put on one zero, their energies agreed within 0.13 meV per atom in nine of ten, but about one magnetic run in fifty ended in another state."}, "notes": ["The moments are spins alone, and a site's is that within a sphere whose radius is about 0.4 of its atom's shortest bond.", "r²SCAN puts the magnetic metals Cr, Fe and Co too low in energy beside many of their compounds, so one that has been made can seem unstable, most of all where that element is among its competing phases.", "Plain r²SCAN's moments in the antiferromagnetic metals that we tested were about right where the measured ones are large, but 1 to 2 μB too high where those are about 2 μB or less. Plain r²SCAN also gives moments, small or large, to many metals that have no magnetic order."], "caution": "Some of these results are doubtful; see the notes after them.", "structure": {"origin_choice": 2, "cell": {"a": 3.614, "c": 6.002}, "sites": [["Co", "2a", 0.75, 0.25, 0], ["Rh", "2c", 0.25, 0.25, 0.3622], ["As", "2c", 0.25, 0.25, 0.7564]], "relaxed_in": "r²SCAN", "starting_structure": "a calculated one from the Alexandria database"}, "values": {"magnetic_order": "antiferromagnetic", "kind_of_order_is_decided_in_this_method": true, "net_moment_μB_per_formula_unit": 0.0, "site_moments_μB": {"Co": [0.76, -0.76], "Rh": [0.1, -0.1]}, "list_of_orders": [{"order": "parallel spins", "energy_meV_per_magnetic_atom": 0}, {"order": "spins opposed in none of the Co–Co pairs at 2.57 Å, none at 3.63 Å and all at 5.95 Å", "energy_meV_per_magnetic_atom": 0.6}, {"order": "the ground state's order (spins opposed in half of the Co–Co pairs at 2.57 Å, half at 3.63 Å and all at 5.95 Å)", "energy_meV_per_magnetic_atom": 2.8}, {"order": "spins opposed in 1/4 of the Co–Co pairs at 2.57 Å, half at 3.63 Å and none at 5.95 Å", "energy_meV_per_magnetic_atom": 8.1}]}, "ground_state": {"method": "r²SCAN", "program": "dft", "energy_above_hull_meV_per_atom": 108}, "notes_on_the_results": {"notes": ["By their coarse meshes of k-points, the list's energies can be several meV off.", "Spins are opposed in half of the Co–Co pairs at 2.56 Å and in half at 3.61 Å. The spins form (101) layers 1.5 Å apart, two up and two down.", "This is the lowest state found from 11 collinear starts. The list's distances and energies, per Co, are from rougher runs with fewer k-points, on the structure relaxed from parallel spins. With the two compared states relaxed and with the full k-points, this state lies 6.2 meV per Co below parallel spins. The list leaves out further states, from +8.5 up.", "In its magnetic order, a distortion strains the crystal by up to 0.6% and shifts atoms by up to 0.02 Å, which is averaged out in the structure that is given."]}}